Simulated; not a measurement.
{"material": "amorphous Hf₈₁Mg₁₉ oxide", "family": "amorphous high-κ oxides", "design": {"base": "Hf", "second": "Mg", "second_percent": 19, "third": null, "third_percent": 0, "fourth": null, "fourth_percent": 0, "nitrogen": 0}, "nominal_atomic_percent": {"Hf": 28.83, "Mg": 6.76, "O": 64.41}, "method": "One cell of this glass, which learned potentials quenched from the melt and DFT then relaxed. One cell's values scatter about the glass's. Springs kept the hot anions from pairing. So fast a quench leaves more disorder than a real glass has, and the composition may really crystallise or unmix. VASP then calculated the cells in r²SCAN+rVV10 at one k-point, without spin. A cell counts as relaxed if no force is over 0.15 eV/Å. A learned potential proposes how the ions follow a strain or a field, and directions in which it slides are pinned. That can leave one cell's modulus a fifth too high. The moduli are Voigt's averages, an upper bound. Neighbours are counted within 1.32 times the cation's usual distance to its three nearest anions, and their means are over the cations. The mean bond length averages each kind of bond's median. The formation energy is from the elements' crystals and molecules, whose runs had their own cutoff and k-meshes, with no correction. The electrons' responses are plain r²SCAN's. The spectrum is of independent electrons on a finer mesh, with the empty bands raised by HSE06's shift. Tauc's line is fitted where α is 30,000 to 200,000 per cm, and no gap is given where it ends well below the cells' lowest transitions. The index is at 633 nm, from ε∞ in a finite field, with that spectrum's dispersion.", "check_against_measurements": {"summary": "Against measurements on dense films and bulk glasses of oxides and oxynitrides, this method's mean error, and its root-mean-square error in a change, were: density 1% low and 5% (45 cases); Young's modulus 18% low and 21% (29 cases); index 1% high and 3% (34 cases); dielectric constant κ 3% low and 37% (76 cases); Tauc gap 13% low and 23% (31 cases, and 1 with no value). Over amorphous materials of all sorts, they were 1% high and 2% for 50 bond lengths, and 1% high and 13% for 53 coordination numbers. No formation energy or thermal conductivity was compared.", "properties": {"density": {"bar": "met", "least_change_taken_as_resolved": "12%"}, "Young's modulus": {"bar": "missed, with an error in a change of 21% (23% among films), against a bar of 11% and 64% for predicting no change", "least_change_taken_as_resolved": "26%"}, "refractive index": {"bar": "missed, with an error in a change of 4.1% among films, against a bar of 3.5% and 19% for predicting no change", "least_change_taken_as_resolved": "7%"}, "dielectric constant κ": {"bar": "missed, with an error in a change of 37% (45% among films), against a bar of 15% and 90% for predicting no change", "least_change_taken_as_resolved": "57%"}, "Tauc gap": {"bar": "missed, with an error in a change of 23%, against a bar of 9% and 39% for predicting no change", "least_change_taken_as_resolved": "26%"}, "mean bond length": {"bar": "missed, with an error in a change of 2.7% among films, against a bar of 2% and 22% for predicting no change", "least_change_taken_as_resolved": "4%"}, "mean coordination number": {"bar": "missed, with an error in a change of 13% (15% among films), against a bar of 10% and 69% for predicting no change", "least_change_taken_as_resolved": "17%"}}}, "atoms_in_the_cell": {"Hf": 29, "Mg": 7, "O": 65}, "density_g_per_cm3": 8.654, "youngs_modulus_gpa": 142.476, "mean_coordination": 6.083, "mean_bond_length_angstrom": 2.085, "formation_energy_ev_per_atom": -3.615, "bulk_modulus_gpa": 125.839, "shear_modulus_gpa": 54.326, "failures": [], "structure_from_the_learned_potential": {"cubic_cell_side_angstrom": 10.735, "positions_angstrom": {"Hf": [[4.292, 9.778, 5.01], [0.608, 0.182, 5.053], [5.604, 2.164, 3.129], [9.79, 8.511, 9.926], [10.636, 3.272, 3.063], [8.206, 1.672, 5.439], [7.018, 4.499, 5.745], [6.616, 7.587, 5.384], [4.06, 5.994, 6.439], [8.011, 9.83, 3.557], [10.513, 3.498, 10.428], [1.79, 8.961, 7.494], [6.73, 7.721, 1.194], [4.513, 5.89, 10.37], [7.487, 3.971, 0.961], [4.209, 0.374, 8.814], [9.283, 8.115, 6.867], [7.354, 0.337, 0.491], [1.663, 5.967, 8.799], [6.506, 8.908, 8.915], [9.814, 6.655, 1.946], [2.927, 2.588, 1.345], [7.481, 5.419, 8.789], [1.851, 7.838, 4.028], [1.024, 2.847, 6.935], [4.126, 2.089, 6.221], [0.259, 10.465, 1.741], [10.246, 5.38, 5.482], [9.569, 0.649, 8.299]], "Mg": [[1.797, 5.621, 1.13], [5.074, 5.232, 2.981], [6.959, 2.159, 8.563], [3.893, 10.028, 1.74], [3.575, 3.326, 9.162], [2.579, 4.293, 4.225], [1.497, 0.772, 10.068]], "O": [[10.653, 5.594, 0.433], [5.082, 2.238, 8.104], [4.566, 9.087, 8.952], [6.166, 4.499, 10.128], [7.087, 8.262, 7.159], [8.107, 7.943, 2.634], [8.414, 6.137, 6.004], [6.128, 2.736, 5.372], [3.428, 8.94, 3.341], [0.157, 2.176, 8.811], [4.213, 1.224, 1.975], [9.349, 3.318, 1.522], [5.098, 6.558, 1.531], [4.322, 0.053, 6.825], [8.429, 1.404, 9.818], [4.017, 3.544, 3.106], [6.192, 0.183, 9.5], [3.615, 4.059, 5.928], [6.149, 9.226, 4.277], [6.635, 2.042, 1.194], [0.002, 9.773, 6.848], [7.821, 8.917, 10.591], [5.955, 9.641, 1.427], [8.782, 9.487, 8.369], [2.565, 7.083, 7.31], [0.768, 3.805, 4.948], [10.33, 8.469, 1.097], [7.613, 3.811, 7.541], [8.839, 10.665, 1.828], [4.695, 7.96, 5.963], [0.544, 9.49, 3.503], [0.202, 7.248, 5.606], [0.863, 2.033, 0.793], [3.718, 4.23, 0.482], [10.524, 10.398, 10.04], [10.237, 1.595, 6.42], [0.482, 4.86, 7.301], [9.279, 0.141, 4.714], [1.597, 4.005, 2.362], [2.023, 1.541, 5.559], [8.794, 3.571, 5.014], [4.485, 0.978, 4.482], [8.478, 8.548, 5.111], [6.615, 4.027, 2.773], [8.693, 4.163, 9.869], [9.924, 5.316, 3.458], [3.685, 5.239, 8.505], [2.26, 10.401, 8.675], [2.059, 10.354, 1.038], [7.158, 0.974, 3.791], [8.845, 6.93, 8.673], [1.542, 4.194, 9.762], [7.822, 0.983, 7.227], [7.989, 6.006, 1.062], [0.523, 7.788, 8.654], [2.651, 6.692, 10.442], [2.689, 2.306, 7.773], [5.797, 5.838, 4.687], [3.327, 1.66, 10.252], [0.365, 1.33, 3.285], [2.213, 9.446, 5.553], [2.936, 6.215, 4.611], [1.135, 6.87, 2.508], [6.019, 5.744, 7.171], [6.196, 7.065, 9.836]]}}, "structure_relaxed_by_dft": {"cubic_cell_side_angstrom": 10.701, "positions_angstrom": {"Hf": [[4.284, 9.748, 4.995], [0.615, 0.191, 5.029], [5.583, 2.155, 3.111], [9.761, 8.472, 9.907], [10.521, 3.273, 3.134], [8.176, 1.672, 5.431], [7.026, 4.495, 5.681], [6.604, 7.578, 5.337], [4.052, 5.969, 6.422], [8.001, 9.814, 3.538], [10.467, 3.458, 10.402], [1.782, 8.918, 7.464], [6.711, 7.693, 1.197], [4.486, 5.876, 10.351], [7.444, 3.959, 0.955], [4.195, 0.387, 8.787], [9.251, 8.097, 6.855], [7.342, 0.336, 0.475], [1.645, 5.942, 8.792], [6.488, 8.873, 8.877], [9.785, 6.634, 1.933], [2.882, 2.557, 1.36], [7.443, 5.388, 8.751], [1.845, 7.825, 4.008], [1.051, 2.842, 6.93], [4.129, 2.085, 6.201], [0.271, 10.475, 1.714], [10.24, 5.389, 5.489], [9.556, 0.631, 8.251]], "Mg": [[1.785, 5.571, 1.132], [5.005, 5.226, 2.984], [6.96, 2.158, 8.529], [3.887, 9.983, 1.722], [3.577, 3.318, 9.156], [2.545, 4.273, 4.21], [1.497, 0.769, 10.006]], "O": [[10.617, 5.593, 0.389], [5.086, 2.244, 8.079], [4.545, 9.057, 8.934], [6.122, 4.468, 10.091], [7.069, 8.207, 7.128], [8.064, 7.887, 2.667], [8.395, 6.131, 5.956], [6.115, 2.736, 5.354], [3.423, 8.915, 3.326], [0.174, 2.155, 8.783], [4.195, 1.209, 1.974], [9.307, 3.327, 1.534], [5.07, 6.552, 1.537], [4.318, 0.052, 6.803], [8.43, 1.403, 9.792], [3.974, 3.519, 3.104], [6.181, 0.185, 9.462], [3.545, 4.037, 5.932], [6.136, 9.224, 4.26], [6.618, 2.038, 1.191], [10.692, 9.768, 6.837], [7.794, 8.883, 10.561], [5.96, 9.627, 1.439], [8.736, 9.452, 8.356], [2.556, 7.052, 7.288], [0.766, 3.806, 4.964], [10.284, 8.446, 1.112], [7.645, 3.786, 7.466], [8.824, 10.64, 1.815], [4.69, 7.932, 5.943], [0.542, 9.47, 3.485], [0.233, 7.252, 5.597], [0.828, 1.969, 0.771], [3.677, 4.228, 0.514], [10.499, 10.353, 10.0], [10.206, 1.617, 6.397], [0.48, 4.852, 7.304], [9.265, 0.177, 4.679], [1.522, 3.965, 2.359], [2.032, 1.546, 5.546], [8.795, 3.542, 4.902], [4.476, 0.978, 4.467], [8.47, 8.564, 5.108], [6.572, 4.039, 2.771], [8.647, 4.127, 9.829], [9.912, 5.345, 3.472], [3.673, 5.222, 8.49], [2.259, 10.356, 8.636], [2.069, 10.31, 1.015], [7.134, 0.979, 3.778], [8.802, 6.897, 8.645], [1.543, 4.155, 9.743], [7.799, 0.951, 7.208], [7.965, 5.995, 1.029], [0.504, 7.756, 8.61], [2.63, 6.678, 10.423], [2.701, 2.249, 7.781], [5.774, 5.822, 4.673], [3.322, 1.658, 10.239], [0.397, 1.345, 3.273], [2.206, 9.423, 5.533], [2.947, 6.191, 4.57], [1.133, 6.845, 2.495], [6.006, 5.681, 7.142], [6.168, 7.032, 9.8]]}}, "run_times": ["melt and quench on the learned potential PET-MAD-S 1.6 (with VASP's single points, to correct its pressure), 6 runs (99 to 101 atoms): 6,379 to 6,593 s each on 4 vCPUs (AMD EPYC).", "r²SCAN+rVV10 relaxation in VASP, 6 runs (99 to 101 atoms): 293 to 473 s each on 16 vCPUs (AMD EPYC, Intel Xeon).", "r²SCAN response to a field in VASP, 4 runs (99 to 101 atoms): 858 to 1,734 s each on 16 vCPUs (AMD EPYC, Intel Xeon).", "r²SCAN+rVV10 force constants in VASP, 4 runs (99 to 101 atoms): 627 to 842 s each on 16 vCPUs (AMD EPYC).", "r²SCAN+rVV10 elastic constants in VASP, 6 runs (99 to 101 atoms): 774 to 1,447 s each on 16 vCPUs (AMD EPYC, Intel Xeon).", "HSE06 levels in VASP, 4 runs (99 to 101 atoms): 290 to 336 s each on 16 vCPUs (AMD EPYC).", "r²SCAN optical spectrum in VASP, 4 runs (99 to 101 atoms): 483 to 778 s each on 16 vCPUs (AMD EPYC, Intel Xeon)."]}